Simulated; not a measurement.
{"formula": "EuI2", "space_group": "Pnma", "property": "refractive index and optical absorption", "method": {"name": "r²SCAN+rVV10 by independent particles, moved to HSE06's gap, without excitons, local fields, phonons or spin–orbit coupling", "program": "dft", "known_error": "We have no test on magnets, and in our tests on 54 other crystals with direct gaps over 1.2 eV, it missed the refractive index measured below the gap by 3% on average."}, "notes": ["Spin–orbit coupling, which is left out, narrows the band gap by an estimated 0.24 eV, and may move the onsets by as much.", "The onsets share the error of HSE06's gap. In our tests on three rock-salt chalcogenides of divalent europium, HSE06's gap was 1 to 1.5 eV narrower than the measured one, and we have no test on its other compounds.", "The remaining notes are on the crystal's structure and ground state.", "r²SCAN can make the volume of a compound of divalent Eu 5% too small.", "r²SCAN puts europium's filled 4f states too high, so the real gap may be much wider than r²SCAN's.", "With spin–orbit coupling a gap in r²SCAN+rVV10 is usually too narrow, so it needn't be nearer the real one than the gap without.", "r²SCAN+rVV10 can choose the wrong magnetic order, or give one to a crystal that really has none."], "caution": "Some of these results are doubtful; see the notes after them.", "structure": {"cell": {"a": 12.215, "b": 4.789, "c": 8.337}, "sites": [["Eu", "4c", 0.1729, 0.25, 0.129], ["I", "4c", 0.3815, 0.25, 0.8815], ["I", "4c", 0.3938, 0.25, 0.3712]], "relaxed_in": "r²SCAN+rVV10", "starting_structure": "a measured one from the Crystallography Open Database"}, "values": {"refractive_index_at_long_wavelengths": 1.95, "electronic_permittivity": 3.81, "refractive_index_at_589_nm": 2.01, "refractive_index_at_589_nm_by_polarisation": {"along a": 2.0, "along b": 2.0, "along c": 2.02}, "birefringence_at_long_wavelengths": 0.021, "birefringence_at_589_nm": 0.025, "abbe_number": 21, "onset_of_direct_absorption_at_1_per_μm_eV": 3.4, "onset_above_band_gap_eV": 0.14, "onset_of_direct_absorption_at_10_per_μm_eV": 3.55, "direct_absorption_at_589_nm_per_μm": 0, "efficiency_of_an_ideal_solar_cell_0.5_μm_thick_by_direct_absorption_percent": 1.8}, "ground_state": {"method": "r²SCAN+rVV10", "program": "dft", "energy_above_hull_meV_per_atom": 0, "magnetic_order": "ferromagnetic"}, "notes_on_the_results": {"notes": ["Every transition is moved up by 2.03 eV, which makes the least direct gap 3.26 eV, as in HSE06. That is also its band gap.", "The transition across r²SCAN+rVV10's least direct gap, at Γ, is forbidden or nearly so: its Kane energy 2|p|²/m is under 0.01 eV. The first transition at that point whose mean Kane energy is 1 eV or more lies 3.07 eV higher.", "Some polarisation reaches 1 per μm at 3.33 eV, and at 3.45 eV all of them do, a spread of 0.11 eV. By axis, it is first reached at 3.45 eV along a, 3.33 eV along b and 3.43 eV along c.", "Up to 10 eV, the mean ε₂, smoothed, has peaks of 1.2 at 3.8 eV, 0.78 at 4.9 eV and 8.4 at 8.3 eV.", "The shift exceeds the gap that it corrects, so the strength of the absorption near the edge is uncertain. Where that absorption is strong, the index is uncertain too, even at long wavelengths. In a magnet one shift for all transitions is crude, and those within an ion's own shell, which colour many such crystals, are missing. If p, d or f levels of I form a band edge, spin–orbit coupling mixes them, which can brighten a weak or forbidden transition, though not one that parity forbids, and can shrink the spread between polarisations. r²SCAN+rVV10 misplaces the f levels of Eu, so the transitions from or to them are unreliable."]}, "run_times": {"this_property": ["HSE06 single point with band energies (12 atoms, 20 k-points, bands at 2 k-points, spin-polarised): 9.9 min on 16 vCPUs (AMD EPYC).", "r²SCAN+rVV10 single point with independent-particle optics, 2 runs (12 atoms, 96 k-points, spin-polarised): 78 s (1 k-point for the optics, 70 empty bands) and 19 min (130 empty bands) on 16 vCPUs (Intel Xeon).", "Together these used 8.1 vCPU-hours."]}}